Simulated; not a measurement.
{"formula": "Sr2IrAl2", "space_group": "R-3m", "property": "magnetic ground state among collinear orders", "method": {"name": "r²SCAN", "program": "dft", "known_error": "On metals with no moment on V to Ni or in an f shell in our tests, it told rightly whether a magnet has a net moment or is an antiferromagnet in 4 of 7, gave moments to 7 of 18 that have no magnetic order, and made weak magnets' moments several times too large. Its competing phases and elements may have used any of our builds. Put on one zero, their energies agreed within 0.13 meV per atom in nine of ten, but about one magnetic run in fifty ended in another state."}, "notes": ["The moments are spins alone, and a site's is that within a sphere whose radius is about 0.4 of its atom's shortest bond.", "The values with spin–orbit coupling rest on a further run, with no atom moved and the spins started along c. All the others leave it out.", "The polarisation is averaged over about 0.1 eV."], "caution": "Some of these results are doubtful; see the notes after them.", "structure": {"cell": {"a": 4.279, "c": 28.895}, "sites": [["Sr", "6c", 0, 0, 0.4284], ["Ir", "3a", 0, 0, 0], ["Al", "6c", 0, 0, 0.3147]], "relaxed_in": "r²SCAN", "starting_structure": "a calculated one from the Alexandria database"}, "values": {"magnetic_order": "ferromagnetic", "kind_of_order_is_decided_in_this_method": false, "net_moment_μB_per_formula_unit": 0.5, "magnetisation_T": 0.038, "site_moments_μB": {"Sr": 0.04, "Ir": 0.11}, "spin_polarisation_at_fermi_level_percent": 31, "with_spin_orbit": {"net_spin_moment_μB_per_formula_unit": 0.37}, "without_it_on_the_same_k_points": {"net_spin_moment_μB_per_formula_unit": 0.39}, "list_of_orders": [{"order": "parallel spins", "energy_meV_per_magnetic_atom": 0}, {"order": "no moments", "energy_meV_per_magnetic_atom": 14.2}]}, "ground_state": {"method": "r²SCAN", "program": "dft", "energy_above_hull_meV_per_atom": 58}, "notes_on_the_results": {"notes": ["By their coarse meshes of k-points, the list's energies can be several meV off.", "The magnetic order is undecided, since no order with opposed spins was tried. The values are for parallel spins. DFT often gives a metal weak moments that the real one lacks, so this one's may not be real.", "This is the lowest state found from two collinear starts. The list's distances and energies, per Ir, are from rougher runs with fewer k-points, on the structure relaxed from parallel spins. With the two compared states relaxed and with the full k-points, the best other state lies 25 meV per Ir higher. Most of the moment lies outside the spheres of the atoms that count as magnetic, so these energies aren't couplings between those atoms' spins."]}}